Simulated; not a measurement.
{"step": "CH2N* → CH2* + N*", "face": "θ-CuAl₂(101)", "about": "Part of a network of reactions for the thermal atomic layer deposition of CuAl2 on itself. The slab was cut from the crystal at rev-vdW-DF2's lattice (a = 6.044, c = 4.870 Å), and is 6.3 Å thick, with its lowest 42% of atoms held and Al and Cu outermost. In rev-vdW-DF2 its surface energy is 20% above that of the lowest face that was tried, (001), at chemical potentials midway between those of the film's equilibria with its two neighbouring solids. In rev-vdW-DF2's tests of this slab with Cl, CO and an adatom, a finer k-mesh than the energies' moved an energy of adsorption by up to 0.03 eV (2.5%), a wider cell (where the site was the same) by 0.01 eV (1.1%), and more held layers by 0.11 eV (10.4%), where the percentages are of those energies' mean size. By rev-vdW-DF2's static energies this ending would take up more Al even at the film's Al-poor limit, so a lone fragment here binds to a face that would probably be partly covered. The film is taken to be this form of the crystal, though it may grow in another, or be amorphous.", "method": "Plane-wave PAW DFT in our DFT code. rev-vdW-DF2 made the structures and vibrations, from starts that learned potentials proposed, and r²SCAN+rVV10, optB88-vdW and RPBE are single points on those structures. optB88-vdW is close kin to rev-vdW-DF2, so their agreement shows little, and RPBE has no dispersion, so it binds large fragments too weakly. A star marks what is adsorbed. Each fragment is alone in its cell on a clean face, where a film that grows is crowded and rough. Energies are electronic, with no zero-point energy unless they say so. The slab is Al48Cu24, with its lowest 30 atoms held, in a cell of 1.41 nm² by 22.5 Å, with a dipole correction. Its k-mesh is 2×2 shifted for structures and 3×3 shifted for energies, which are extrapolated from a Gaussian smearing of 0.2 eV. Each energy had a search for lower electronic states. rev-vdW-DF2's also tested for a magnet, and the other methods have spin only where it found one. Wavenumbers are with the slab held still, so by the reduced mass the stretch of a bond to one of its atoms is too low, by up to about half where that atom is much the lighter. Reactants and products are each at their lowest found, and apart, from runs that aren't among those timed here. Atoms count as bonded within 1.22 times the sum of their covalent radii plus 0.1 Å, and hollows of different stacking aren't told apart.", "search": "The learned potential PET-MAD began 18 scans and 40 guesses with the bonds half made, and refined the lowest, which it also tried at 24 other places. Another learned potential climbed from 32 copies of the lowest tops. DFT tried 3 of the lowest paths, and a lower one may exist. Moves between sites and conformers are taken to be faster than the step. One calculator jumped between all these structures, which is the likely cause of any warning on its trajectory's energy.", "known_errors": ["Against 15 barriers of small molecules on Ru, Rh, Ir and NiAl, derived from measurements (three are those of functionals that match molecular beams, one of them RPBE), the mean absolute error was 0.41 eV (46% of the mean size) in rev-vdW-DF2, 0.50 (55%) in r²SCAN+rVV10, 0.35 (39%) in optB88-vdW and 0.16 (18%) in RPBE. On average rev-vdW-DF2 put the 7 from the gas 0.56 eV (77%) too low, the 5 splittings on the surface 0.29 eV (31%) too low and the 3 recombinations 0.28 eV (22%) too high. In rev-vdW-DF2, 29 differences between them of over 0.2 eV (0.87 on average) were 58% off, and 86% had the right sign. So rev-vdW-DF2 missed our pass mark (0.2 eV and 25%, with differences under 50% off and 85% right in sign). RPBE met it. Trends between faces are barely tested. No measured case had a halogen, a precursor or a large ligand, or was on Mo or a silicide.", "A random 162 steps were searched again on PET-MAD alone, about three times as hard and from another seed. In rev-vdW-DF2 its top was over 0.1 eV lower (about 14% of a typical barrier) in 24, and that much higher in 11. Only 10 of the lower ones were converged saddles that lead to the products, and those were at most 0.5 eV lower.", "As a test of the program alone, VASP made r²SCAN+rVV10 single points on the same structures for 1099 steps of smaller fragments without spin. Its barriers differed from our DFT code's by a mean 0.004 eV (0.6% of their mean size), and by at most 0.03."], "outcome": "The top is a saddle that was converged on DFT's forces, with a negative curvature along its mode. DFT relaxations from its two sides gave the structures before and after it. Those could stop at 0.05 eV/Å, so either may be a shelf and no true minimum.", "top_above_the_reactants_eV": {"rev-vdW-DF2": 1.32, "r²SCAN+rVV10": 1.38, "optB88-vdW": 1.3, "RPBE": 1.22, "range": "0.16 eV, 12% of their mean size (0.08 eV without RPBE)"}, "reaction_energy_eV": {"rev-vdW-DF2": -0.4, "r²SCAN+rVV10": -0.44, "optB88-vdW": -0.47, "RPBE": -0.44, "range": "0.07 eV, 16% of their mean size (0.07 eV without RPBE)", "signs": "agree"}, "rates": {"about": "By transition-state theory, at kT/h over the highest in free energy of the top and the two sides, with no tunnelling, diffusion or count of equivalent paths. Where two fragments meet, a constant is per site, and is to be multiplied by both coverages. The adsorbate's atoms vibrate harmonically on a rigid slab, with imaginary modes and those under 50 cm⁻¹ raised to that, which understates the entropy of what is loosely bound.", "°C": [200, 300, 400], "forward": {"rev-vdW-DF2_zero_point_change_to_the_top_eV": -0.12, "rev-vdW-DF2_prefactor_over_the_top_at_300_°C_per_s": "2.0e+13", "log10_rate_constant_per_s": {"rev-vdW-DF2": [0.4, 2.7, 4.4], "r²SCAN+rVV10": [-0.3, 2.2, 3.9], "optB88-vdW": [0.6, 2.9, 4.5], "RPBE": [1.4, 3.6, 5.1], "range": [1.7, 1.4, 1.2], "range_without_RPBE": [0.9, 0.7, 0.6]}}, "backward": {"rev-vdW-DF2_zero_point_change_to_the_top_eV": -0.04, "rev-vdW-DF2_prefactor_over_the_top_at_300_°C_per_s": "1.2e+13", "log10_rate_constant_per_s": {"rev-vdW-DF2": [-4.9, -1.7, 0.5], "r²SCAN+rVV10": [-6.0, -2.6, -0.2], "optB88-vdW": [-5.5, -2.2, 0.1], "RPBE": [-4.3, -1.2, 0.9], "range": [1.7, 1.4, 1.1], "range_without_RPBE": [1.1, 0.9, 0.7]}}}, "in_rev-vdW-DF2": {"apart": {"CH2N*": "C to 1 Al; N to 3 Al", "CH2*": "C to 2 Al and 1 Cu", "N*": "N to 4 Al"}, "along_the_path": {"before": {"eV_against_the_top_on_the_structures_mesh": -1.36, "parting_C1–N4_Å": 1.49, "bonded": "C to 1 Al; N to 3 Al"}, "top": {"eV_against_the_top_on_the_structures_mesh": 0.0, "parting_C1–N4_Å": 2.19, "bonded": "C to 1 Al and 1 Cu; N to 4 Al"}, "after": {"eV_against_the_top_on_the_structures_mesh": -2.08, "parting_C1–N4_Å": 3.46, "bonded": "C to 2 Al and 1 Cu; N to 4 Al"}}, "at_the_top": {"bonds_to_the_slab_Å": {"C1–Cu(s)": [2.02], "C1–Al(s)": [2.08], "N4–Al(s)": [1.93, 1.98, 1.98, 2.02]}, "own_bonds_Å": {"C1–H2": 1.11, "C1–H3": 1.1}, "bader_charge_e": -2.69, "bader_charges_e": {"C1": -0.61, "H2": 0.04, "H3": 0.05, "N4": -2.17}, "work_function_eV": {"clean": 4.6, "with_it": 4.45}, "d_band_centre_of_the_bonded_atoms_when_clean_eV": -3.3, "largest_move_of_a_slab_atom_Å": 0.73, "wavenumbers_cm-1": "481i 195 255 406 445 466 496 587 820 1322 2892 3018", "structure_Å": "C1 0.00 0.00 1.23; H2 -0.24 0.62 2.12; H3 -0.32 -1.02 1.47; N4 -1.66 0.07 -0.20; Cu(s) 1.44 -0.39 -0.14; Al(s) -0.30 1.56 -0.12; Al(s) -0.74 -0.44 -1.88; Al(s) -3.08 1.37 -0.30; Al(s) -2.66 -1.62 -0.02"}}, "notes_on_the_results": {"doubts": ["N* moves an atom of the slab by 0.82 Å, so it doesn't simply lie on the face as that was cut.", "The minimum just after the top lies 0.34 eV below the products apart, so the way back from there is that much higher."]}, "run_times": ["a search for a fragment's poses with the learned potential PET-MAD (76 atoms): 222 s on 16 vCPUs (Intel Xeon).", "a search for a step's saddles with the learned potential PET-MAD (76 atoms): 1,081 s on 16 vCPUs (Intel Xeon).", "rev-vdW-DF2 search for a saddle and its ends in our DFT code, with the learned potential PET-MAD choosing the steps (76 atoms): 518 s on 16 vCPUs (AMD EPYC).", "rev-vdW-DF2 relaxation of a slab in our DFT code (72 atoms): 53 s on 16 vCPUs (Intel Xeon).", "rev-vdW-DF2 single point on a slab in our DFT code, with a search for lower electronic states, 3 runs (72 to 76 atoms): 18 to 276 s each on 16 vCPUs (AMD EPYC, Intel Xeon).", "r²SCAN+rVV10 single point on a slab in our DFT code, with a search for lower electronic states, 2 runs (72 to 76 atoms): 152 to 197 s each on 16 vCPUs (Intel Xeon).", "optB88-vdW single point on a slab in our DFT code, with a search for lower electronic states, 2 runs (72 to 76 atoms): 28 to 40 s each on 16 vCPUs (AMD EPYC).", "RPBE single point on a slab in our DFT code, with a search for lower electronic states, 2 runs (72 to 76 atoms): 21 to 42 s each on 16 vCPUs (AMD EPYC, Intel Xeon).", "searches for saddles and their ends with a learned potential, and not DFT (76 atoms): 25 s on one shared H100.", "rev-vdW-DF2 force constants of an adsorbate by finite differences in our DFT code (76 atoms): 270 s on 16 vCPUs (AMD EPYC)."]}